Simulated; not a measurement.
{"material": "amorphous SiO₂/largely crystalline HfO₂ with an oxide layer of 50% P and 50% W", "family": "dipole layers between amorphous silica and largely crystalline hafnia", "design": {"dopant": "W", "codopant": "P", "share": 50}, "added_cations_1e14_per_cm2": {"P": 3.63, "W": 3.63}, "method": "Learned potentials made this structure. NEP89 quenched the two films, and PET-MAD relaxed them, and then, with every mass set to 25 u, melted the middle of the stack at 5000 K, held it at 3200 K for 4.5 ps, cooled it to 1400 K in 9 ps and then to 100 K, and relaxed it. r²SCAN at 500 eV (PAW, Γ point, dipole correction) then relaxed it for up to 12 steps, towards 0.12 eV/Å. Atoms tagged 0 stayed where the potentials put them, and those tagged 2 moved as one body. The undoped stacks' and crystalline oxides' values were calculated beforehand in the DFT code, with the same PAW files. A threshold shift is the vacuum step of a blank, which is the same stack with a layer of HfO₂, less this stack's. In trials with P alone, no chain of bonds joined the silica to the hafnia in 3 of 16 cells. The shift of such a cell is that of two separate faces with the oxide between them, and not of a bonded gate stack.", "check_against_measurements": "This method missed its check: for six elements, differences between mean shifts were 0.32 V off, where 0.25 was allowed and predicting no change gives 0.44. That supports a large change's direction, and not its size. The other quantities are unchecked. No measured shift was compared for P. No measured shift was compared for W.", "limits": "There is no silicon channel, gate metal or fixed charge, and the layer was put at the interface by hand. The potentials have no explicit long-range electrostatics. PET-MAD's energies favour large dipoles more than r²SCAN's do, so it probably exaggerates differences between layers. The slab's free faces can set its gap. The melt's height is fixed by an assumed volume for each oxide, which the added thickness mostly repeats.", "note": "This is one small glass. Its step scatters from glass to glass by 0.6 to 1.2 V, depending on the layer, so only the mean of many is a prediction. A state's shares are as the DFT code divides it among the atoms, and another division would give other shares.", "zero_of_the_shifts": "The blank only adds HfO₂ to HfO₂, which should shift nothing, yet its vacuum step lies 0.26 ± 0.05 V from that of the stack with no layer, for an unknown cause. So the zero of these shifts is unsure by about that much, and those from the blank were mostly more negative than the measured ones.", "threshold_shift_of_all_cells_V": {"mean": -0.335, "standard_error": 0.097, "cells": 124, "mean_from_the_stack_with_no_layer": -0.058}, "r2SCAN": {"vacuum_step_hafnia_less_silica_eV": -1.412, "slab_gap_eV": 2.423, "highest_filled_state_shares": {"Si": 0.0, "O": 0.94, "Hf": 0.0, "W": 0.01, "P": 0.04}, "lowest_empty_state_shares": {"Si": 0.0, "O": 0.4, "Hf": 0.01, "W": 0.58, "P": 0.01}, "threshold_shift_V": -0.189, "largest_force_left_eV_per_angstrom": 0.069, "dopants": {"P": {"effective_coordination_number": 3.86, "oxygen_bond_angstrom": 1.531, "share_of_its_oxygens_on_Si": 0.14, "share_of_its_oxygens_on_Hf": 0.14}, "W": {"effective_coordination_number": 4.53, "oxygen_bond_angstrom": 1.839, "share_of_its_oxygens_on_Si": 0.0, "share_of_its_oxygens_on_Hf": 0.35}}, "Si_O_Si_bridges": 47, "oxygens_on_one_Si": 2, "O_O_bonds": 0}, "structure_from_the_learned_potentials": {"cell_angstrom": [10.5, 10.5, 31.0], "elements": "Si Si Si Si O Si O O O O O O O O Si O Si O O O O Si Si O Si O Si Si O Si O Si O O Si O O Si Si O Si O O O Si O Si O O O O O O O O Si O O O Si O O O O O O Si O O O Si O O O O Hf Hf Hf O O Hf O Hf O Hf O O Hf O O Hf Hf O O Hf Hf O O Hf Hf O O O O Hf O O Hf O Hf O O Hf O O O O O O O Hf O O O O Hf Hf O O O O O Hf Hf O O O O O O O O Hf Hf O O O O O O O W P O O W P O P W O P O O O O O O O O O O W O", "tags": "101101010100101010011001100100000010100100011100110111110010110101011110122222222111122111122121111111221112212121212212111211212211122212122222111111111111111111111111111111", "positions_angstrom": [[5.377, 9.663, 12.786], [0.029, 0.477, 6.442], [4.281, 1.16, 11.169], [1.394, 1.084, 10.115], [0.359, 4.674, 5.803], [9.286, 2.499, 11.178], [9.82, 3.483, 7.825], [8.578, 1.2, 11.863], [0.684, 6.24, 8.013], [6.796, 9.617, 11.991], [0.181, 1.954, 5.791], [3.672, 9.9, 8.095], [10.195, 7.622, 10.221], [10.15, 7.222, 5.814], [4.461, 3.854, 9.751], [7.643, 7.976, 5.892], [10.296, 6.242, 9.353], [6.54, 6.491, 7.69], [8.519, 3.264, 5.522], [4.889, 10.487, 10.207], [1.379, 8.309, 12.264], [5.299, 6.483, 8.702], [2.772, 0.63, 7.493], [1.127, 3.746, 15.839], [8.265, 10.124, 11.537], [7.267, 3.893, 7.745], [9.726, 9.904, 8.963], [2.053, 5.116, 11.169], [4.418, 3.445, 8.194], [9.18, 8.419, 6.319], [9.658, 9.838, 5.643], [4.358, 3.107, 6.623], [4.987, 6.878, 5.611], [2.139, 1.494, 8.721], [10.315, 4.942, 12.784], [1.559, 10.446, 6.651], [4.183, 8.607, 12.386], [0.732, 6.16, 6.383], [6.57, 6.749, 6.102], [5.246, 7.987, 9.326], [3.713, 6.039, 6.274], [9.44, 8.628, 7.938], [3.912, 6.239, 7.878], [4.918, 2.581, 10.676], [4.215, 9.234, 9.438], [2.961, 6.421, 11.463], [8.556, 4.02, 8.699], [9.779, 0.637, 7.887], [4.799, 0.688, 12.645], [9.939, 6.499, 12.549], [2.232, 6.563, 5.881], [0.283, 2.129, 10.646], [5.347, 5.248, 9.794], [9.351, 9.117, 12.222], [8.364, 3.024, 9.944], [10.35, 7.914, 11.844], [7.074, 5.351, 5.452], [8.817, 5.601, 9.022], [9.389, 3.834, 12.084], [9.993, 3.36, 6.214], [0.676, 5.29, 10.326], [2.645, 1.062, 11.164], [3.708, 4.437, 5.926], [0.587, 10.168, 9.851], [3.584, 1.677, 6.534], [1.411, 4.635, 12.59], [7.146, 3.866, 6.12], [2.973, 4.11, 10.34], [2.888, 8.683, 10.171], [8.432, 9.986, 9.922], [2.856, 8.028, 11.642], [5.812, 2.971, 5.89], [0.7, 2.807, 21.762], [0.753, 6.609, 25.496], [7.756, 6.609, 25.489], [4.256, 10.49, 24.018], [6.005, 2.655, 25.119], [7.755, 10.492, 24.02], [6.005, 4.125, 23.726], [9.508, 6.654, 23.533], [9.504, 2.654, 25.125], [4.526, 7.977, 21.116], [3.988, 9.707, 20.017], [4.508, 0.368, 18.331], [0.733, 9.46, 20.165], [6.007, 6.653, 23.533], [9.506, 4.126, 23.734], [4.055, 4.267, 20.24], [0.983, 4.625, 18.13], [2.392, 3.073, 19.976], [7.975, 9.481, 20.153], [7.756, 5.24, 24.015], [7.751, 3.802, 25.546], [0.755, 5.532, 21.873], [0.756, 5.242, 24.021], [7.888, 4.224, 20.116], [4.409, 2.698, 21.452], [9.558, 3.032, 19.848], [0.722, 4.255, 20.246], [2.422, 1.664, 21.433], [0.634, 8.982, 17.883], [5.124, 6.069, 17.363], [2.502, 1.406, 23.536], [2.504, 9.378, 23.735], [9.516, 1.667, 21.417], [0.751, 0.253, 21.884], [2.314, 0.36, 19.899], [0.753, 10.492, 24.021], [6.007, 1.402, 23.535], [6.055, 6.693, 21.425], [2.502, 6.656, 23.537], [0.962, 6.28, 16.247], [4.255, 5.241, 24.017], [7.68, 2.764, 21.587], [4.257, 6.607, 25.491], [6.766, 2.292, 16.942], [9.504, 9.377, 23.729], [4.256, 3.8, 25.544], [2.469, 8.356, 19.821], [6.006, 9.374, 23.729], [6.075, 1.476, 21.403], [7.828, 0.228, 21.86], [7.832, 5.459, 21.859], [0.755, 1.36, 25.496], [10.277, 8.736, 15.265], [9.52, 6.89, 21.42], [2.505, 2.654, 25.121], [3.014, 5.117, 16.528], [7.754, 9.051, 25.546], [0.752, 9.052, 25.547], [0.783, 8.048, 21.657], [4.198, 5.552, 21.932], [2.566, 6.981, 21.387], [2.504, 7.905, 25.123], [4.256, 9.049, 25.545], [0.756, 3.802, 25.549], [9.571, 0.262, 19.96], [7.756, 1.359, 25.495], [4.14, 0.214, 21.812], [4.254, 1.358, 25.49], [2.505, 4.127, 23.732], [9.505, 1.405, 23.539], [6.006, 7.903, 25.119], [9.504, 7.903, 25.119], [9.118, 3.415, 16.203], [5.919, 0.05, 16.273], [6.464, 2.214, 19.422], [7.59, 10.232, 18.207], [5.952, 5.083, 20.166], [4.045, 8.776, 16.136], [10.396, 2.169, 14.319], [7.208, 3.734, 15.818], [10.22, 3.375, 15.103], [7.283, 5.552, 15.697], [2.516, 5.592, 19.984], [10.476, 7.869, 16.7], [5.418, 9.168, 15.798], [6.464, 8.104, 16.37], [1.487, 4.925, 16.786], [7.027, 6.651, 17.472], [6.031, 10.299, 20.118], [4.473, 4.723, 17.026], [5.163, 4.044, 15.868], [7.652, 7.985, 21.539], [5.79, 9.204, 14.28], [9.5, 5.522, 19.953], [7.488, 4.977, 18.097], [4.324, 3.833, 18.219], [9.552, 8.238, 19.863], [7.202, 3.171, 14.233], [9.978, 4.741, 14.376], [8.851, 7.257, 17.207], [6.225, 0.88, 18.075], [6.826, 7.478, 19.043]]}, "structure_after_r2SCAN": {"cell_angstrom": [10.5, 10.5, 31.0], "elements": "Si Si Si Si O Si O O O O O O O O Si O Si O O O O Si Si O Si O Si Si O Si O Si O O Si O O Si Si O Si O O O Si O Si O O O O O O O O Si O O O Si O O O O O O Si O O O Si O O O O Hf Hf Hf O O Hf O Hf O Hf O O Hf O O Hf Hf O O Hf Hf O O Hf Hf O O O O Hf O O Hf O Hf O O Hf O O O O O O O Hf O O O O Hf Hf O O O O O Hf Hf O O O O O O O O Hf Hf O O O O O O O W P O O W P O P W O P O O O O O O O O O O W O", "tags": "101101010100101010011001100100000010100100011100110111110010110101011110122222222111122111122121111111221112212121212212111211212211122212122222111111111111111111111111111111", "positions_angstrom": [[5.388, 9.72, 12.936], [0.029, 0.477, 6.442], [4.304, 1.158, 11.172], [1.407, 1.075, 10.118], [0.359, 4.674, 5.803], [9.319, 2.501, 11.216], [9.82, 3.483, 7.825], [8.614, 1.189, 11.884], [0.684, 6.24, 8.013], [6.815, 9.643, 12.132], [0.181, 1.954, 5.791], [3.672, 9.9, 8.095], [10.221, 7.601, 10.242], [10.15, 7.222, 5.814], [4.471, 3.857, 9.75], [7.643, 7.976, 5.892], [10.309, 6.223, 9.364], [6.54, 6.491, 7.69], [8.519, 3.264, 5.522], [4.934, 10.495, 10.213], [1.394, 8.307, 12.306], [5.299, 6.483, 8.702], [2.772, 0.63, 7.493], [1.145, 4.012, 16.146], [8.277, 10.111, 11.585], [7.267, 3.893, 7.745], [9.726, 9.904, 8.963], [2.074, 5.132, 11.191], [4.418, 3.445, 8.194], [9.18, 8.419, 6.319], [9.658, 9.838, 5.643], [4.358, 3.107, 6.623], [4.987, 6.878, 5.611], [2.139, 1.494, 8.721], [10.361, 4.921, 12.874], [1.559, 10.446, 6.651], [4.207, 8.624, 12.539], [0.732, 6.16, 6.383], [6.57, 6.749, 6.102], [5.243, 7.99, 9.321], [3.713, 6.039, 6.274], [9.44, 8.628, 7.938], [3.912, 6.239, 7.878], [4.93, 2.581, 10.669], [4.236, 9.253, 9.45], [2.979, 6.444, 11.496], [8.556, 4.02, 8.699], [9.779, 0.637, 7.887], [4.794, 0.719, 12.663], [9.975, 6.47, 12.575], [2.232, 6.563, 5.881], [0.306, 2.124, 10.664], [5.366, 5.245, 9.787], [9.363, 9.083, 12.247], [8.405, 3.071, 9.992], [10.374, 7.888, 11.864], [7.074, 5.351, 5.452], [8.817, 5.601, 9.022], [9.45, 3.771, 12.215], [9.993, 3.36, 6.214], [0.699, 5.274, 10.332], [2.668, 1.048, 11.155], [3.708, 4.437, 5.926], [0.595, 10.163, 9.844], [3.584, 1.677, 6.534], [1.449, 4.636, 12.615], [7.146, 3.866, 6.12], [2.997, 4.133, 10.358], [2.947, 8.733, 10.267], [8.448, 9.966, 9.962], [2.899, 8.05, 11.727], [5.812, 2.971, 5.89], [0.752, 2.914, 22.146], [0.811, 6.713, 25.91], [7.814, 6.712, 25.903], [4.314, 10.594, 24.432], [6.063, 2.758, 25.533], [7.813, 10.596, 24.434], [6.063, 4.229, 24.14], [9.566, 6.757, 23.947], [9.562, 2.758, 25.54], [4.588, 8.094, 21.526], [4.06, 9.832, 20.415], [4.594, 0.5, 18.694], [0.793, 9.58, 20.597], [6.064, 6.756, 23.947], [9.564, 4.229, 24.149], [4.117, 4.4, 20.649], [1.049, 4.745, 18.506], [2.462, 3.205, 20.396], [8.016, 9.602, 20.521], [7.814, 5.344, 24.43], [7.809, 3.906, 25.96], [0.803, 5.633, 22.275], [0.814, 5.346, 24.436], [7.934, 4.366, 20.491], [4.483, 2.814, 21.847], [9.597, 3.155, 20.248], [0.773, 4.363, 20.641], [2.49, 1.781, 21.844], [0.683, 9.176, 18.308], [5.134, 6.32, 17.737], [2.56, 1.509, 23.95], [2.562, 9.482, 24.149], [9.557, 1.786, 21.821], [0.817, 0.366, 22.299], [2.392, 0.486, 20.309], [0.811, 10.596, 24.436], [6.065, 1.506, 23.95], [6.101, 6.812, 21.869], [2.56, 6.76, 23.952], [0.966, 6.494, 16.687], [4.313, 5.344, 24.431], [7.724, 2.89, 21.967], [4.315, 6.711, 25.906], [6.823, 2.501, 17.281], [9.562, 9.48, 24.144], [4.314, 3.903, 25.958], [2.53, 8.483, 20.247], [6.064, 9.478, 24.143], [6.141, 1.595, 21.805], [7.882, 0.337, 22.268], [7.889, 5.567, 22.265], [0.813, 1.463, 25.911], [10.39, 8.996, 15.649], [9.573, 7.0, 21.826], [2.563, 2.758, 25.536], [3.038, 5.324, 16.905], [7.812, 9.154, 25.96], [0.81, 9.156, 25.961], [0.838, 8.154, 22.079], [4.25, 5.657, 22.345], [2.622, 7.1, 21.8], [2.562, 8.008, 25.537], [4.314, 9.153, 25.96], [0.813, 3.906, 25.963], [9.621, 0.38, 20.372], [7.813, 1.463, 25.91], [4.196, 0.32, 22.219], [4.312, 1.461, 25.905], [2.563, 4.23, 24.147], [9.563, 1.509, 23.953], [6.064, 8.006, 25.533], [9.562, 8.007, 25.533], [9.15, 3.753, 16.484], [5.994, 0.235, 16.573], [6.499, 2.366, 19.793], [7.661, 10.455, 18.574], [6.01, 5.257, 20.554], [4.071, 9.015, 16.362], [10.427, 2.269, 14.786], [7.225, 3.977, 16.158], [10.262, 3.566, 15.405], [7.307, 5.8, 16.042], [2.575, 5.723, 20.392], [10.523, 8.115, 17.083], [5.452, 9.389, 16.041], [6.478, 8.298, 16.596], [1.51, 5.123, 17.165], [7.05, 6.894, 17.787], [6.09, 10.438, 20.519], [4.498, 4.964, 17.414], [5.204, 4.284, 16.263], [7.688, 8.091, 21.899], [5.768, 9.458, 14.494], [9.55, 5.647, 20.344], [7.515, 5.24, 18.461], [4.363, 4.074, 18.609], [9.616, 8.36, 20.283], [7.204, 3.427, 14.569], [10.069, 4.817, 14.488], [8.879, 7.519, 17.544], [6.285, 1.069, 18.406], [6.877, 7.8, 19.315]]}, "run_times": ["melt and quench of 2 cells with the learned potential PET-MAD, 64 runs (174 atoms): 2,220 to 6,675 s each on 4 vCPUs (AMD EPYC, Intel Xeon).", "r²SCAN relaxation, 128 runs (174 atoms): 137 to 687 s each on 16 vCPUs (AMD EPYC, Intel Xeon).", "HSE06 single point, 4 runs (174 atoms): 412 to 804 s each on 16 vCPUs (AMD EPYC, Intel Xeon)."]}